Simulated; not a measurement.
{"title": "The binding of Al–H pairs in Cu", "host": {"structure": "face-centred cubic", "space_group": "Fm-3m (225)", "sites_in_the_supercell": 108, "its_shortest_side_Å": 10.7}, "method": "Plane-wave PAW DFT in VASP 6.6.1, at 0 K and with no zero-point energy, in one periodic supercell of the ideal crystal. The learned potential PET-MAD proposed starts, and r²SCAN relaxed them. PBEsol and RPBE are single points on those structures, scaled to each one's own volume, and might themselves prefer others. All three share r²SCAN's corrections for a denser k-mesh and for elastic images. Relaxations were at a fixed lattice, at 420 eV on a 2×2×2 shifted mesh. The pairs' began shaken, and any symmetry that they nearly ended with was then made exact. The guests' values are from final single points at 500 eV, on a 4×4×4 shifted mesh, with Gaussian smearing of 0.2 eV extrapolated to none. The denser mesh is 6×6×6 shifted, with r²SCAN's density held, so VASP warns of its stress and forces, which aren't used. The potential relaxed 33 placings of the pair, and r²SCAN 4 of those: the nearest few, and the potential's lowest. So a lower form, or a bound one further apart, can have been missed. Of the forms that the potential's lowest led to, 1 lay over 0.12 eV above r²SCAN's lowest at the relaxations' settings, and went no further. Sites are compared without the correction for images, with a replaced atom going to the bulk. No run with a guest had spin.", "definitions": "A binding energy is the total energy of the two lone guests' cells, less that of the pair's cell and the perfect one, so it's positive where they attract. It's corrected for each cell's elastic energy with its periodic images, by point dipoles in an anisotropic continuum, from r²SCAN's stresses and stiffness in all three methods. Each guest is on the site that r²SCAN found lowest for it alone, of those listed as tried, and may shift in a pair. Only the lowest place of each sort is given, and another, such as a second kind of void, can lie within 0.03 eV. The host lacks only the atoms that the guests replace. No further vacancy, antisite or third guest takes part, and nothing precipitates, though any of those may lie far lower. Spins are collinear, with no spin–orbit coupling. A relaxation volume is that by which the free crystal would swell, and a moment is that in the atom's own sphere. A guest's neighbours are the host's atoms up to 0.35 Å beyond its nearest. A lone guest's offset of under 0.1 Å from its site may only be left from a shaken start.", "lab_check": "Pairs of a substitutional and an interstitial guest missed our mark against measurements. For O with Ti, V and Ta in Nb, r²SCAN binds too weakly by 0.19, 0.14 and 0.24 eV (27, 25 and 80%), so its mean error is 37% of their mean binding, where the mark was 30%. The signs and the order are right. Those measurements (Lauf and Altstetter, Acta Metall. 27, 1979) rest on a model of trapping in alloys of a few per cent. No other host, and no interstitial but O, was checked.", "known_errors": "The cell's size is probably the largest error. Going from 108 to 256 atoms moved r²SCAN's binding energy of the closest pair by 0.004 eV (2%) for Al–Al in Cu and 0.005 (10%) for Cu–Cu in Al, but by 0.08 (48%) for Ti–O in Al, whose greatest fell by 0.06 (60%). So one of under about 0.1 eV may be the cell's, even where the methods agree. Relaxing at the coarser settings can leave 0.02 eV, which is 20% of a weak binding of 0.1 eV. In five cases, denser meshes moved r²SCAN's by up to 0.024 eV (at most 14% of a case's largest), and the other two methods', with the shared correction, by up to 0.04 (at most 42%). In two, a higher cutoff with harder datasets moved them by up to 0.008 eV (5%). Those tests moved a lone guest's relaxation volume by up to 1.3 Å³ (20%). A harder search with the same potential, from another seed, found no lower pair in 6 of 6 cases. All these tests were in Al or Cu, but for one of the self-consistent mesh in Mo. Halving the smearing moves a binding energy by 0.005 eV on average (5% of a weak one), and by up to 0.025. No second code has repeated these values.", "host's_volume_per_atom_Å³": {"r²SCAN": 11.39, "PBEsol": 11.31, "RPBE": 12.41}, "lone_guests_in_r²SCAN": {"Al": {"site": "in place of Cu", "neighbours_Å": "12 Cu at 2.54", "off_its_site_Å": 0.0, "Bader_charge": 1.76, "relaxation_volume_Å³": 2.5, "principal_elastic_dipoles_eV": [2.5, 2.5, 2.5]}, "H": {"site": "between the sites", "other_sites_tried_eV_above_it": {"off-centre in a vacancy of Cu": 0.87}, "neighbours_Å": "6 Cu at 1.83", "Bader_charge": -0.28, "relaxation_volume_Å³": 2.7, "principal_elastic_dipoles_eV": [2.7, 2.7, 2.7]}}, "pairs": [{"distance_Å": 2.03, "binding_energy_eV": {"r²SCAN": -0.204, "PBEsol": -0.196, "RPBE": -0.168}, "of_which_the_corrections_eV": {"for_images": 0.003, "to_the_densest_mesh": 0.027}, "r²SCAN": {"shared_neighbours": 4, "change_in_relaxation_volume_Å³": 0.2, "host's_largest_move_Å": 0.09, "Al": {"neighbours_Å": "4 Cu at 2.50, 4 Cu at 2.54, 4 Cu at 2.63", "off_its_site_Å": 0.09, "Bader_charge": 1.78}, "H": {"neighbours_Å": "1 Cu at 1.72, 4 Cu at 1.83", "Bader_charge": -0.39}}}, {"distance_Å": 3.14, "binding_energy_eV": {"r²SCAN": -0.012, "PBEsol": -0.012, "RPBE": -0.008}, "of_which_the_corrections_eV": {"for_images": 0.003, "to_the_densest_mesh": 0.019}, "r²SCAN": {"shared_neighbours": 3, "change_in_relaxation_volume_Å³": 0.0, "host's_largest_move_Å": 0.05, "Al": {"neighbours_Å": "3 Cu at 2.53, 6 Cu at 2.54, 3 Cu at 2.57", "off_its_site_Å": 0.03, "Bader_charge": 1.74}, "H": {"neighbours_Å": "3 Cu at 1.82, 3 Cu at 1.84", "Bader_charge": -0.28}}}, {"distance_Å": 4.0, "binding_energy_eV": {"r²SCAN": 0.003, "PBEsol": 0.0, "RPBE": 0.006}, "of_which_the_corrections_eV": {"for_images": 0.003, "to_the_densest_mesh": 0.016}, "r²SCAN": {"shared_neighbours": 1, "change_in_relaxation_volume_Å³": 0.0, "host's_largest_move_Å": 0.05, "Al": {"neighbours_Å": "1 Cu at 2.52, 1 Cu at 2.53, 7 Cu at 2.54, 3 Cu at 2.55", "off_its_site_Å": 0.01, "Bader_charge": 1.76}, "H": {"neighbours_Å": "1 Cu at 1.82, 4 Cu at 1.83, 1 Cu at 1.84", "Bader_charge": -0.28}}}], "greatest_binding_energy_of_these_eV": {"r²SCAN": 0.003, "PBEsol": 0.0, "RPBE": 0.006}, "the_methods'_agreement": {"the_closest_form": "repels in r²SCAN, PBEsol and RPBE", "each_method's_lowest_form": "is within 0.02 eV of no binding in r²SCAN, PBEsol and RPBE", "methods_that_prefer_another_form_than_r²SCAN's_by_over_0.02_eV": "none"}, "atoms_near_r²SCAN's_lowest_pair_Å": "Al 0.00 0.00 0.00; H -3.57 0.00 -1.80; Cu -1.76 0.00 -1.81; Cu -3.59 0.00 0.03; Cu -3.58 1.83 -1.80; Cu -3.58 -1.83 -1.80; Cu -3.58 0.00 -3.63; Cu -5.41 0.00 -1.80; Cu 1.79 0.00 1.79; Cu 1.79 1.80 -0.01; Cu -1.80 0.00 1.79; Cu 1.79 -1.80 -0.01; Cu 0.00 1.80 1.79; Cu 0.00 -1.80 1.79; Cu -1.79 1.81 0.00; Cu -1.79 -1.81 0.00; Cu 1.79 0.00 -1.81; Cu 0.00 1.80 -1.81; Cu 0.00 -1.80 -1.81; Cu -1.78 1.80 -3.60; Cu -1.78 -1.80 -3.60; Cu -5.37 1.80 0.00; Cu -5.37 -1.80 0.00; Cu -5.37 1.80 -3.60; Cu -5.37 -1.80 -3.60", "run_times": ["a reference's energy against its size, by r²SCAN in VASP (1 atoms): 138 s on 32 vCPUs (AMD EPYC).", "a reference's energy against its size, by PBEsol in VASP (1 atoms): 50 s on 32 vCPUs (AMD EPYC).", "a reference's energy against its size, by RPBE in VASP (1 atoms): 55 s on 32 vCPUs (AMD EPYC).", "a relaxation by r²SCAN at the quick settings, in VASP, 11 runs (108 to 109 atoms): 539 to 2,110 s each on 32 vCPUs (AMD EPYC, Intel Xeon).", "the strained host, for its stiffness, by r²SCAN in VASP, 6 runs (1 atoms): 391 to 592 s each on 32 vCPUs (AMD EPYC).", "tests of the perfect cell for a distortion and a moment, by r²SCAN in VASP (108 atoms): 4,659 s on 32 vCPUs (AMD EPYC).", "a single point by r²SCAN at the final settings, and on a denser mesh with its density held, in VASP, 7 runs (108 to 109 atoms): 1,331 to 10,413 s each on 32 vCPUs (AMD EPYC, Intel Xeon).", "a search with the learned potential PET-MAD, 6 runs: 44 to 219 s each on 8 vCPUs (AMD EPYC, Intel Xeon).", "a single point by PBEsol at the final settings, in VASP, 6 runs (108 to 109 atoms): 366 to 1,994 s each on 32 vCPUs (AMD EPYC, Intel Xeon).", "a single point by RPBE at the final settings, in VASP, 6 runs (108 to 109 atoms): 449 to 2,500 s each on 32 vCPUs (AMD EPYC, Intel Xeon)."]}